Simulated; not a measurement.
{"formula": "Sr2NpZrO6", "space_group": "C2/m", "property": "magnetic ordering temperature, exchange couplings and magnons", "method": {"name": "r²SCAN+U (U = 1 eV on Np) fit to collinear orders' energies, with a classical Monte Carlo", "program": "The DFT code and UppASD 6.0.2", "known_error": "Our tests had too few crystals with such spins to give its error."}, "notes": ["The couplings are from the energies of collinear orders, with the relaxed crystal held. 18 runs were made, in cells of up to 40 atoms. The k-meshes have 16 to 36 points.", "The Curie–Weiss temperature is much rougher than an ordering temperature, and can have the wrong sign where couplings compete.", "With the same couplings, quantum spins S would have mean-field and Curie–Weiss temperatures (S + 1)/S times as large as these classical ones.", "With a U the couplings and magnons may still be too strong. Classical spins order too low, which can hide that in the temperature.", "The remaining notes are on the crystal's structure and ground state.", "The ground state's moments on neptunium are the spins alone, without the orbital moments that spin–orbit coupling brings. The real moments on neptunium, and their order, may be quite different, or they may vanish.", "With spin–orbit coupling a gap in r²SCAN+U is usually too narrow, so it needn't be nearer the real one than the gap without.", "r²SCAN+U can choose the wrong magnetic order, or give one to a crystal that really has none."], "caution": "Some of these results are doubtful; see the notes after them.", "structure": {"cell": {"a": 10.244, "b": 5.972, "c": 5.982, "beta": 125.05}, "sites": [["Sr", "4i", 0.2485, 0, 0.7308], ["Np", "2a", 0, 0, 0], ["Zr", "2d", 0, 0.5, 0.5], ["O", "4i", 0.2587, 0, 0.158], ["O", "8j", 0.0572, 0.2559, 0.3162]], "relaxed_in": "r²SCAN+U (U = 1 eV on Np)", "starting_structure": "a calculated one from the Open Quantum Materials Database"}, "values": {"neel_temperature_K": null}, "ground_state": {"method": "r²SCAN+U", "program": "dft", "energy_above_hull_meV_per_atom": 26, "magnetic_order": "antiferromagnetic"}, "notes_on_the_results": {"notes": ["Because of the f moments of Np, none of the figures below is given as a value.", "They are fitted to E = −Σ J e·e over pairs of unit vectors, so a positive J favours parallel spins. There are 6 couplings, out to 8.5 Å, which take in those of longer bonds. Of the couplings, 1 is too small to tell from none, and taken as none. The fit misses the energies by 0.00 meV per spin, where those energies span 0.85 meV per spin. The spins are Np 3.0 μB, by the orders' net moments. Spin–orbit coupling is left out, and the functional describes the f moments of Np badly, so what follows may be far from the truth.", "The chief couplings in meV, each with the first atom's number of such neighbours and how their spins lie: Np–Np −0.11 (2 at 5.98 Å, opposed), −0.07 (2 at 5.98 Å, parallel), +0.03 (4 at 5.98 Å, parallel), −0.09 (2 at 8.39 Å, opposed), −0.09 (4 at 8.45 Å, opposed).", "All of one atom's couplings add up to: Np +0.72 meV. In such a sum each counts as positive where it favours this order. In the model, parallel spins lie 0.75 meV per spin above this order, with the structure held.", "In the model this order is stable against every small turn, so no spiral, canting or other order lies lower.", "In a classical Monte Carlo (UppASD) it orders at 2.2 K, against 2.8 K in mean field. The order's stiffness depends on distant couplings, which stand in for all longer ones, so the Monte Carlo's figure is rough. The Curie–Weiss temperature is −3.0 K for these classical spins.", "Magnons, by UppASD's linear spin-wave theory without anisotropy: their band is 0.63 meV wide, and long waves travel at 0.41 km/s in the fastest direction and 0.26 in the slowest. But the long waves depend too much on distant couplings for that to be given as a value."]}, "run_times": {"this_property": ["r²SCAN+U single point, 6 runs (20 atoms, spin-polarised): from 72 s (32 k-points) to 2.2 min (36 k-points) on 4 vCPUs (Intel Xeon), summing to 9.0 min.", "r²SCAN+U single point, 12 runs (spin-polarised): from 13 s (20 atoms, 32 k-points) to 1.9 min (40 atoms, 18 k-points) on 16 vCPUs, summing to 11 min.", "UppASD, classical Heisenberg Monte Carlo temperature scan with the model's ground state and spin waves (2 spins and 14 couplings per cell, supercells of some thousands of spins): 24 s on 16 vCPUs (AMD EPYC).", "Together these used 3.6 vCPU-hours."]}}